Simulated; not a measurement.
{"series": "on Si(100)-(2×1), with one H on each dimer atom: AlL₃ swaps L for the hydrogen of Si–H", "what_changes": "the ligand L", "about": "These values are gathered from the members' own records, and the series may have further members that aren't given here. A pair of members is compared in the methods that have both. The methods disagree on it if two put it in opposite orders, each by more than any stated margin, and it's otherwise too close to tell if one is within that margin. Signs are counted likewise. A percentage is null where the mean size is within the margin. Agreement between methods doesn't show that they're right.", "quantities": [{"quantity": "the barrier from the lowest earlier minimum on the surface to the saddle, in eV", "methods_and_checks": ["Plane-wave PAW DFT on slabs in VASP 6.6.1, with no zero-point terms. A learned potential proposed the structures, r²SCAN+rVV10 converged them, and any other method is a single point on those. This sort of step hasn't been checked against measurements. Where 17 of our saddles' energies from the gas were set against experiments, mostly for small molecules on silicon and metals, r²SCAN+rVV10 was off by 0.38 eV on average (70% of their mean size), and too low in 16. On the same structures the error was 0.30 eV (55%) in rev-vdW-DF2, 0.28 eV (51%) in RPBE. These checks, and any counts of repeated searches, are from calculations in our DFT code, another code. On our DFT code's structures for 81 cases, VASP's barriers and energies differed from that code's by a mean 0.016 eV in r²SCAN+rVV10 (1.4% of their mean size), by 0.009 eV or less in HSE06-D3(BJ) and RPBE (under 1%), and by 0.031 eV in rev-vdW-DF2 (3%). In the 38 quickest of 64 cases that were repeated whole, r²SCAN+rVV10's values differed by a median 0.013 eV (1%). But three of those searches ended with another path or site, and had values up to fourfold, or 1.5 eV, apart. RPBE has no dispersion term, so can put a state that dispersion binds, as it does a large adsorbed molecule, far too high. The methods' agreement is therefore also counted without it. A value “on a cluster” is a hybrid's on the slab, corrected to the named method on a cluster that is cut from it, and so isn't independent of that hybrid's."], "members": [{"member": "Cl (monomer)", "r²SCAN+rVV10": 0.87, "CCSD(T) on a cluster": 0.96, "HSE06-D3(BJ)": 0.83, "rev-vdW-DF2": 0.77, "RPBE": 0.86, "ωB97M-V on a cluster": 0.9}, {"member": "Et (monomer)", "r²SCAN+rVV10": 0.9, "HSE06-D3(BJ)": 0.95, "rev-vdW-DF2": 0.88, "RPBE": 1.16, "ωB97M-V on a cluster": 1.06}, {"member": "Me (monomer)", "r²SCAN+rVV10": 0.91, "HSE06-D3(BJ)": 0.92, "rev-vdW-DF2": 0.88, "RPBE": 1.17, "ωB97M-V on a cluster": 1.04}], "agreement": {"margin": 0.03, "all methods but CCSD(T) on a cluster and RPBE and ωB97M-V on a cluster": {"on_each_member's_sign": {"agree": 3, "disagree": 0}, "on_each_pair's_order": {"agree": 1, "disagree": 0, "too_close_to_tell": 2}}, "all methods": {"on_each_member's_sign": {"agree": 3, "disagree": 0}, "on_each_pair's_order": {"agree": 1, "disagree": 0, "too_close_to_tell": 2}}, "HSE06-D3(BJ) against r²SCAN+rVV10": {"on_each_member's_sign": {"agree": 3, "disagree": 0}, "on_each_pair's_order": {"agree": 1, "disagree": 0, "too_close_to_tell": 2}, "mean_difference": 0.00667, "mean_absolute_difference_as_percent_of_the_mean_size": 3.7, "mean_absolute_difference_in_changes_between_members_as_percent_of_their_mean_size": null}, "rev-vdW-DF2 against r²SCAN+rVV10": {"on_each_member's_sign": {"agree": 3, "disagree": 0}, "on_each_pair's_order": {"agree": 1, "disagree": 0, "too_close_to_tell": 2}, "mean_difference": -0.05, "mean_absolute_difference_as_percent_of_the_mean_size": 5.6, "mean_absolute_difference_in_changes_between_members_as_percent_of_their_mean_size": null}, "RPBE against r²SCAN+rVV10": {"on_each_member's_sign": {"agree": 3, "disagree": 0}, "on_each_pair's_order": {"agree": 1, "disagree": 0, "too_close_to_tell": 2}, "mean_difference": 0.17, "mean_absolute_difference_as_percent_of_the_mean_size": 19.8, "mean_absolute_difference_in_changes_between_members_as_percent_of_their_mean_size": null}, "ωB97M-V on a cluster against r²SCAN+rVV10": {"on_each_member's_sign": {"agree": 3, "disagree": 0}, "on_each_pair's_order": {"agree": 1, "disagree": 0, "too_close_to_tell": 2}, "mean_difference": 0.107, "mean_absolute_difference_as_percent_of_the_mean_size": 11.9, "mean_absolute_difference_in_changes_between_members_as_percent_of_their_mean_size": null}}}, {"quantity": "the largest rise on the whole way from the reactants to the products, any desorption included, in eV", "methods_and_checks": ["Plane-wave PAW DFT on slabs in VASP 6.6.1, with no zero-point terms. A learned potential proposed the structures, r²SCAN+rVV10 converged them, and any other method is a single point on those. This sort of step hasn't been checked against measurements. Where 17 of our saddles' energies from the gas were set against experiments, mostly for small molecules on silicon and metals, r²SCAN+rVV10 was off by 0.38 eV on average (70% of their mean size), and too low in 16. On the same structures the error was 0.30 eV (55%) in rev-vdW-DF2, 0.28 eV (51%) in RPBE. These checks, and any counts of repeated searches, are from calculations in our DFT code, another code. On our DFT code's structures for 81 cases, VASP's barriers and energies differed from that code's by a mean 0.016 eV in r²SCAN+rVV10 (1.4% of their mean size), by 0.009 eV or less in HSE06-D3(BJ) and RPBE (under 1%), and by 0.031 eV in rev-vdW-DF2 (3%). In the 38 quickest of 64 cases that were repeated whole, r²SCAN+rVV10's values differed by a median 0.013 eV (1%). But three of those searches ended with another path or site, and had values up to fourfold, or 1.5 eV, apart. RPBE has no dispersion term, so can put a state that dispersion binds, as it does a large adsorbed molecule, far too high. The methods' agreement is therefore also counted without it. A value “on a cluster” is a hybrid's on the slab, corrected to the named method on a cluster that is cut from it, and so isn't independent of that hybrid's."], "members": [{"member": "Cl (monomer)", "r²SCAN+rVV10": 1.36, "CCSD(T) on a cluster": 1.39, "HSE06-D3(BJ)": 1.43, "rev-vdW-DF2": 1.22, "RPBE": 0.98, "ωB97M-V on a cluster": 1.35}, {"member": "Et (monomer)", "r²SCAN+rVV10": 0.9, "HSE06-D3(BJ)": 0.95, "rev-vdW-DF2": 0.88, "RPBE": 1.53, "ωB97M-V on a cluster": 1.06}, {"member": "Me (monomer)", "r²SCAN+rVV10": 0.91, "HSE06-D3(BJ)": 0.92, "rev-vdW-DF2": 0.88, "RPBE": 1.4, "ωB97M-V on a cluster": 1.04}], "agreement": {"margin": 0.03, "all methods but CCSD(T) on a cluster and RPBE and ωB97M-V on a cluster": {"on_each_member's_sign": {"agree": 3, "disagree": 0}, "on_each_pair's_order": {"agree": 2, "disagree": 0, "too_close_to_tell": 1}}, "all methods": {"on_each_member's_sign": {"agree": 3, "disagree": 0}, "on_each_pair's_order": {"agree": 0, "disagree": 2, "too_close_to_tell": 1}}, "HSE06-D3(BJ) against r²SCAN+rVV10": {"on_each_member's_sign": {"agree": 3, "disagree": 0}, "on_each_pair's_order": {"agree": 2, "disagree": 0, "too_close_to_tell": 1}, "mean_difference": 0.0433, "mean_absolute_difference_as_percent_of_the_mean_size": 4.1, "mean_absolute_difference_in_changes_between_members_as_percent_of_their_mean_size": 13.0}, "rev-vdW-DF2 against r²SCAN+rVV10": {"on_each_member's_sign": {"agree": 3, "disagree": 0}, "on_each_pair's_order": {"agree": 2, "disagree": 0, "too_close_to_tell": 1}, "mean_difference": -0.0633, "mean_absolute_difference_as_percent_of_the_mean_size": 6.0, "mean_absolute_difference_in_changes_between_members_as_percent_of_their_mean_size": 26.1}, "RPBE against r²SCAN+rVV10": {"on_each_member's_sign": {"agree": 3, "disagree": 0}, "on_each_pair's_order": {"agree": 0, "disagree": 2, "too_close_to_tell": 1}, "mean_difference": 0.247, "mean_absolute_difference_as_percent_of_the_mean_size": 47.3, "mean_absolute_difference_in_changes_between_members_as_percent_of_their_mean_size": 219.6}, "ωB97M-V on a cluster against r²SCAN+rVV10": {"on_each_member's_sign": {"agree": 3, "disagree": 0}, "on_each_pair's_order": {"agree": 2, "disagree": 0, "too_close_to_tell": 1}, "mean_difference": 0.0933, "mean_absolute_difference_as_percent_of_the_mean_size": 9.5, "mean_absolute_difference_in_changes_between_members_as_percent_of_their_mean_size": 37.0}}}, {"quantity": "the saddle's energy from the gas, in eV", "methods_and_checks": ["Plane-wave PAW DFT on slabs in VASP 6.6.1, with no zero-point terms. A learned potential proposed the structures, r²SCAN+rVV10 converged them, and any other method is a single point on those. This sort of step hasn't been checked against measurements. Where 17 of our saddles' energies from the gas were set against experiments, mostly for small molecules on silicon and metals, r²SCAN+rVV10 was off by 0.38 eV on average (70% of their mean size), and too low in 16. On the same structures the error was 0.30 eV (55%) in rev-vdW-DF2, 0.28 eV (51%) in RPBE. These checks, and any counts of repeated searches, are from calculations in our DFT code, another code. On our DFT code's structures for 81 cases, VASP's barriers and energies differed from that code's by a mean 0.016 eV in r²SCAN+rVV10 (1.4% of their mean size), by 0.009 eV or less in HSE06-D3(BJ) and RPBE (under 1%), and by 0.031 eV in rev-vdW-DF2 (3%). In the 38 quickest of 64 cases that were repeated whole, r²SCAN+rVV10's values differed by a median 0.013 eV (1%). But three of those searches ended with another path or site, and had values up to fourfold, or 1.5 eV, apart. RPBE has no dispersion term, so can put a state that dispersion binds, as it does a large adsorbed molecule, far too high. The methods' agreement is therefore also counted without it. A value “on a cluster” is a hybrid's on the slab, corrected to the named method on a cluster that is cut from it, and so isn't independent of that hybrid's."], "members": [{"member": "Cl (monomer)", "r²SCAN+rVV10": 0.11, "CCSD(T) on a cluster": 0.15, "HSE06-D3(BJ)": -0.08, "rev-vdW-DF2": 0.02, "RPBE": 0.98, "ωB97M-V on a cluster": 0.07}, {"member": "Et (monomer)", "r²SCAN+rVV10": 0.23, "HSE06-D3(BJ)": 0.13, "rev-vdW-DF2": 0.18, "RPBE": 1.53, "ωB97M-V on a cluster": 0.32}, {"member": "Me (monomer)", "r²SCAN+rVV10": 0.41, "HSE06-D3(BJ)": 0.31, "rev-vdW-DF2": 0.38, "RPBE": 1.4, "ωB97M-V on a cluster": 0.5}], "agreement": {"margin": 0.03, "all methods but CCSD(T) on a cluster and RPBE and ωB97M-V on a cluster": {"on_each_member's_sign": {"agree": 2, "disagree": 1}, "on_each_pair's_order": {"agree": 3, "disagree": 0}}, "all methods": {"on_each_member's_sign": {"agree": 2, "disagree": 1}, "on_each_pair's_order": {"agree": 2, "disagree": 1}}, "HSE06-D3(BJ) against r²SCAN+rVV10": {"on_each_member's_sign": {"agree": 2, "disagree": 1}, "on_each_pair's_order": {"agree": 3, "disagree": 0}, "mean_difference": -0.13, "mean_absolute_difference_as_percent_of_the_mean_size": 52.0, "mean_absolute_difference_in_changes_between_members_as_percent_of_their_mean_size": 30.0}, "rev-vdW-DF2 against r²SCAN+rVV10": {"on_each_member's_sign": {"agree": 2, "disagree": 0, "too_close_to_tell": 1}, "on_each_pair's_order": {"agree": 3, "disagree": 0}, "mean_difference": -0.0567, "mean_absolute_difference_as_percent_of_the_mean_size": 22.7, "mean_absolute_difference_in_changes_between_members_as_percent_of_their_mean_size": 20.0}, "RPBE against r²SCAN+rVV10": {"on_each_member's_sign": {"agree": 3, "disagree": 0}, "on_each_pair's_order": {"agree": 2, "disagree": 1}, "mean_difference": 1.05, "mean_absolute_difference_as_percent_of_the_mean_size": 421.3, "mean_absolute_difference_in_changes_between_members_as_percent_of_their_mean_size": 143.3}, "ωB97M-V on a cluster against r²SCAN+rVV10": {"on_each_member's_sign": {"agree": 3, "disagree": 0}, "on_each_pair's_order": {"agree": 3, "disagree": 0}, "mean_difference": 0.0467, "mean_absolute_difference_as_percent_of_the_mean_size": 29.3, "mean_absolute_difference_in_changes_between_members_as_percent_of_their_mean_size": 43.3}}}, {"quantity": "the adsorption energy, in eV", "methods_and_checks": ["Plane-wave PAW DFT on slabs in VASP 6.6.1, with no zero-point terms. A learned potential proposed the structures, r²SCAN+rVV10 converged them, and any other method is a single point on those. This sort of step hasn't been checked against measurements. Where 17 of our saddles' energies from the gas were set against experiments, mostly for small molecules on silicon and metals, r²SCAN+rVV10 was off by 0.38 eV on average (70% of their mean size), and too low in 16. On the same structures the error was 0.30 eV (55%) in rev-vdW-DF2, 0.28 eV (51%) in RPBE. These checks, and any counts of repeated searches, are from calculations in our DFT code, another code. On our DFT code's structures for 81 cases, VASP's barriers and energies differed from that code's by a mean 0.016 eV in r²SCAN+rVV10 (1.4% of their mean size), by 0.009 eV or less in HSE06-D3(BJ) and RPBE (under 1%), and by 0.031 eV in rev-vdW-DF2 (3%). In the 38 quickest of 64 cases that were repeated whole, r²SCAN+rVV10's values differed by a median 0.013 eV (1%). But three of those searches ended with another path or site, and had values up to fourfold, or 1.5 eV, apart. RPBE has no dispersion term, so can put a state that dispersion binds, as it does a large adsorbed molecule, far too high. The methods' agreement is therefore also counted without it. A value “on a cluster” is a hybrid's on the slab, corrected to the named method on a cluster that is cut from it, and so isn't independent of that hybrid's."], "members": [{"member": "Cl (monomer)", "r²SCAN+rVV10": -0.75, "CCSD(T) on a cluster": -0.82, "HSE06-D3(BJ)": -0.92, "rev-vdW-DF2": -0.74, "RPBE": 0.13, "ωB97M-V on a cluster": -0.83}, {"member": "Et (monomer)", "r²SCAN+rVV10": -0.67, "HSE06-D3(BJ)": -0.82, "rev-vdW-DF2": -0.7, "RPBE": 0.37, "ωB97M-V on a cluster": -0.74}, {"member": "Me (monomer)", "r²SCAN+rVV10": -0.5, "HSE06-D3(BJ)": -0.61, "rev-vdW-DF2": -0.5, "RPBE": 0.22, "ωB97M-V on a cluster": -0.54}], "agreement": {"margin": 0.03, "all methods but CCSD(T) on a cluster and RPBE and ωB97M-V on a cluster": {"on_each_member's_sign": {"agree": 3, "disagree": 0}, "on_each_pair's_order": {"agree": 3, "disagree": 0}}, "all methods": {"on_each_member's_sign": {"agree": 0, "disagree": 3}, "on_each_pair's_order": {"agree": 2, "disagree": 1}}, "HSE06-D3(BJ) against r²SCAN+rVV10": {"on_each_member's_sign": {"agree": 3, "disagree": 0}, "on_each_pair's_order": {"agree": 3, "disagree": 0}, "mean_difference": -0.143, "mean_absolute_difference_as_percent_of_the_mean_size": 22.4, "mean_absolute_difference_in_changes_between_members_as_percent_of_their_mean_size": 24.0}, "rev-vdW-DF2 against r²SCAN+rVV10": {"on_each_member's_sign": {"agree": 3, "disagree": 0}, "on_each_pair's_order": {"agree": 3, "disagree": 0}, "mean_difference": -0.00667, "mean_absolute_difference_as_percent_of_the_mean_size": 2.1, "mean_absolute_difference_in_changes_between_members_as_percent_of_their_mean_size": 16.0}, "RPBE against r²SCAN+rVV10": {"on_each_member's_sign": {"agree": 0, "disagree": 3}, "on_each_pair's_order": {"agree": 2, "disagree": 1}, "mean_difference": 0.88, "mean_absolute_difference_as_percent_of_the_mean_size": 137.5, "mean_absolute_difference_in_changes_between_members_as_percent_of_their_mean_size": 128.0}, "ωB97M-V on a cluster against r²SCAN+rVV10": {"on_each_member's_sign": {"agree": 3, "disagree": 0}, "on_each_pair's_order": {"agree": 3, "disagree": 0}, "mean_difference": -0.0633, "mean_absolute_difference_as_percent_of_the_mean_size": 9.9, "mean_absolute_difference_in_changes_between_members_as_percent_of_their_mean_size": 16.0}}}, {"quantity": "the reaction energy, in eV", "methods_and_checks": ["Plane-wave PAW DFT on slabs in VASP 6.6.1, with no zero-point terms. A learned potential proposed the structures, r²SCAN+rVV10 converged them, and any other method is a single point on those. This sort of step hasn't been checked against measurements. Where 17 of our saddles' energies from the gas were set against experiments, mostly for small molecules on silicon and metals, r²SCAN+rVV10 was off by 0.38 eV on average (70% of their mean size), and too low in 16. On the same structures the error was 0.30 eV (55%) in rev-vdW-DF2, 0.28 eV (51%) in RPBE. These checks, and any counts of repeated searches, are from calculations in our DFT code, another code. On our DFT code's structures for 81 cases, VASP's barriers and energies differed from that code's by a mean 0.016 eV in r²SCAN+rVV10 (1.4% of their mean size), by 0.009 eV or less in HSE06-D3(BJ) and RPBE (under 1%), and by 0.031 eV in rev-vdW-DF2 (3%). In the 38 quickest of 64 cases that were repeated whole, r²SCAN+rVV10's values differed by a median 0.013 eV (1%). But three of those searches ended with another path or site, and had values up to fourfold, or 1.5 eV, apart. RPBE has no dispersion term, so can put a state that dispersion binds, as it does a large adsorbed molecule, far too high. The methods' agreement is therefore also counted without it. A value “on a cluster” is a hybrid's on the slab, corrected to the named method on a cluster that is cut from it, and so isn't independent of that hybrid's."], "members": [{"member": "Cl (monomer)", "r²SCAN+rVV10": 0.61, "CCSD(T) on a cluster": 0.57, "HSE06-D3(BJ)": 0.51, "rev-vdW-DF2": 0.48, "RPBE": 0.61, "ωB97M-V on a cluster": 0.51}, {"member": "Et (monomer)", "note": "In RPBE another of its products lies lower.", "r²SCAN+rVV10": -0.15, "HSE06-D3(BJ)": -0.21, "rev-vdW-DF2": -0.2, "RPBE": 0.13}, {"member": "Me (monomer)", "r²SCAN+rVV10": 0.01, "HSE06-D3(BJ)": -0.04, "rev-vdW-DF2": -0.04, "RPBE": 0.1}], "agreement": {"margin": 0.03, "all methods but CCSD(T) on a cluster and RPBE and ωB97M-V on a cluster": {"on_each_member's_sign": {"agree": 2, "disagree": 0, "too_close_to_tell": 1}, "on_each_pair's_order": {"agree": 3, "disagree": 0}}, "all methods": {"on_each_member's_sign": {"agree": 1, "disagree": 2}, "on_each_pair's_order": {"agree": 2, "disagree": 0, "too_close_to_tell": 1}}, "HSE06-D3(BJ) against r²SCAN+rVV10": {"on_each_member's_sign": {"agree": 2, "disagree": 0, "too_close_to_tell": 1}, "on_each_pair's_order": {"agree": 3, "disagree": 0}, "mean_difference": -0.07, "mean_absolute_difference_as_percent_of_the_mean_size": 27.3, "mean_absolute_difference_in_changes_between_members_as_percent_of_their_mean_size": 6.6}, "rev-vdW-DF2 against r²SCAN+rVV10": {"on_each_member's_sign": {"agree": 2, "disagree": 0, "too_close_to_tell": 1}, "on_each_pair's_order": {"agree": 3, "disagree": 0}, "mean_difference": -0.0767, "mean_absolute_difference_as_percent_of_the_mean_size": 29.9, "mean_absolute_difference_in_changes_between_members_as_percent_of_their_mean_size": 10.5}, "RPBE against r²SCAN+rVV10": {"on_each_member's_sign": {"agree": 1, "disagree": 1, "too_close_to_tell": 1}, "on_each_pair's_order": {"agree": 2, "disagree": 0, "too_close_to_tell": 1}, "mean_difference": 0.123, "mean_absolute_difference_as_percent_of_the_mean_size": 48.1, "mean_absolute_difference_in_changes_between_members_as_percent_of_their_mean_size": 36.8}}}]}